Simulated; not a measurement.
{"formula": "SrTiV2O8", "space_group": "P-3m1", "property": "band gap under pressure", "method": {"name": "r²SCAN, from cells of slightly less and more volume with the shape and atoms relaxed, at 0 K", "program": "dft", "known_error": "In our tests of r²SCAN on nine mostly stiff crystals without moments, the gap's dE/d ln V was on average 1.0 eV from the measured one and its dE/dP 7 meV per GPa, though a soft crystal's error per GPa can be many times that."}, "notes": ["The remaining notes are on the crystal's structure and ground state.", "In our tests on thirteen oxides of pentavalent V, the gap in r²SCAN was from 13% narrower than the measured one to 30% wider, and more often wider."], "caution": "Some of these results are doubtful; see the notes after them.", "values": {"gap_slope_with_pressure_meV_per_GPa": 11.1, "gap_slope_with_log_volume_eV": -0.89, "least_direct_gap_slope_with_log_volume_eV": -0.89, "hydrostatic_bulk_modulus_GPa": 80.4}, "structure": {"cell": {"a": 5.493, "c": 6.694}, "sites": [["Sr", "1a", 0, 0, 0], ["Ti", "1b", 0, 0, 0.5], ["V", "2d", "1/3", "2/3", 0.2431], ["O", "2d", "1/3", "2/3", 0.9987], ["O", "6i", 0.1599, 0.8401, 0.3207]], "relaxed_in": "r²SCAN", "starting_structure": "a calculated one from the Alexandria database"}, "ground_state": {"method": "r²SCAN", "program": "dft", "energy_above_hull_meV_per_atom": 17, "band_gap_eV": 2.67, "magnetic_order": "none"}, "notes_on_the_results": {"notes": ["With 2% less and more volume (steps of 0.02 in ln V), and the shape and atoms relaxed, the pressure changes by +1.70 and −1.52 GPa, which is a bulk modulus of 80.4 GPa. Each 1% of volume changes a by 0.23% and c by 0.54%.", "The r²SCAN gap changes by +18 meV when squeezed and by −18 meV when stretched, so dE/d ln V is −0.89 eV and dE/dP is 11.1 meV per GPa.", "The gap stays direct, so the least direct gap has nearly the same slope.", "A slope of under 1 eV in the volume is within the method's error, so even its sign is unsure.", "The remaining notes are on the crystal's structure and ground state.", "The crystal lies 17 meV per atom above another structure of this formula, one built by analogy with a form of SrTiP₂O₈, in space group C2/c."]}, "run_times": {"this_property": ["r²SCAN relaxation in a fixed cell, 5 runs (12 atoms, 288 k-points): from 5 s (1 step) to 14 s (5 steps) on 16 vCPUs (AMD EPYC), summing to 45 s.", "r²SCAN single point with band energies, 3 runs (12 atoms, bands at 44 k-points): from 11 s (72 k-points) to 11 s (4×4×4 k-mesh) on 4 vCPUs (AMD EPYC), summing to 33 s.", "Together these used 14 vCPU-minutes."]}}